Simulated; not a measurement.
{"formula": "MgZnO2", "space_group": "Pmc2_1", "property": "a dopant's or impurity's charge states, levels and formation energy", "of": {"defect": "Cu on Mg's site"}, "series": ["Guests on Mg's site in MgZnO2 (Pmc2_1)", "Cu on Mg's site in different crystals"], "results": {"r²SCAN": {"method": {"name": "r²SCAN supercell at one k-point, searched from several starting structures in PBEsol, corrected for its size, and set against HSE06's band edges, with the energies of the states that are stable or nearly so from a larger supercell of 160 atoms", "program": "VASP 6.6.1 for the supercells and the alignment of the band edges, and our DFT code for the host's permittivities, gap in HSE06 and competing phases, with our own scripts for the search, the relaxations and the size correction", "known_error": "As it's run here, against 45 measured levels of 3d metals on a site (19 in Si or Ge), this method was 0.21 eV off on average, or 17% of the gap (101% at worst), and mostly too high, where guessing mid-gap is 24% off. Any that it didn't find in the gap (8) count as at its edge. That missed our pass mark, since it often mistook the change from one guest to another. As it's run here, 30 levels of 3d metals were 0.19 eV from measured ones on average, or 22% of their mean depth, and mostly too high. Any that it didn't find in the gap (1) count as at its edge. The tests of the method as it's run here weren't blind: the calculation, and our rules for which values count, were refined after results on those cases had been seen, though nothing was fitted to them. With earlier builds and no larger supercell, a blind test passed our mark on 28 levels of Ti to Cu, nearly all in tetrahedral semiconductors, whose depths were 0.18 eV from measured ones on average (21% of the mean depth), though both in gaps of over 3.5 eV were 0.8 eV too high. Formation energies were checked only for 8 interstitial 3d metals in Si, and were 0.43 eV (16%) from measured ones on average, and mostly too low.", "formation_energies": "They are VASP's, all lowered by 0.13 eV, which is our DFT code's difference from it on single points at a charge of 0, each with its own elements. That is because VASP's PAW files here are lighter."}, "values": {"host_band_gap_in_HSE06_eV": 3.87, "stable_charges": [1, 0, -1], "transition_levels": [{"charges": "+1/0", "above_valence_band_eV": 1.29, "below_conduction_band_eV": 2.57}, {"charges": "0/-1", "above_valence_band_eV": 3.29, "below_conduction_band_eV": 0.58}], "formation_energy_with_fermi_level_at_valence_band_top_eV": {"+2": -0.07, "+1": -0.65, "0": 0.65, "-1": 3.94}, "formation_energy_with_fermi_level_in_mid_gap_eV": 0.65, "growth_for_these_energies": {"favours_the_defect": "most", "chemical_potentials_from_elements_at_0_K_eV": {"Cu": 0.0, "Mg": -4.38}, "in_equilibrium_with": ["the phases into which the crystal would decompose, in its place", "solid CuO from the Materials Project", "solid MgO from the Materials Project"]}, "unpaired_electrons": {"+1": 2, "0": 1, "-1": 0}, "capture_of_a_carrier": {"charge_before": 1, "captures": "electron", "zero_phonon_line_eV": 2.57, "relaxation_energy_eV": 0.68, "mean_phonon_energy_meV": 62, "huang_rhys_factor": 11.0, "classical_barrier_to_nonradiative_capture_eV": 1.32, "emission_peak_if_radiative_eV": 1.89, "emission_width_at_300_K_eV": 0.53}}, "bader_charges": {"method": "Bader's partition of r²SCAN's density in our DFT code, on VASP's structures and spins, in units of e. They are usually much smaller than formal charges.", "by_the_cell's_charge": {"+1": {"guest": 1.32, "atom_that_it_replaces": 1.74, "nearest_neighbours": [{"element": "O", "count": 4, "mean_charge": -1.28, "in_the_perfect_crystal": -1.5}]}, "0": {"guest": 1.15, "atom_that_it_replaces": 1.74, "nearest_neighbours": [{"element": "O", "count": 4, "mean_charge": -1.37, "in_the_perfect_crystal": -1.5}]}, "−1": {"guest": 0.66, "atom_that_it_replaces": 1.74, "nearest_neighbours": [{"element": "O", "count": 4, "mean_charge": -1.4, "in_the_perfect_crystal": -1.5}]}}}, "second_code": {"method": "Our DFT code repeated the stable states in r²SCAN as single points on VASP's structures and spins, with its own PAW files and its own energies of the elements. It then searched each for a lower electronic state, with the spin free and the atoms held. The structures, the band edges, any change in a larger supercell and any hydrogen-like estimate are taken from the first calculation, so those aren't checked.", "levels_above_valence_band": {"(+1/0)": {"VASP_eV": 1.29, "dft_eV": 1.34, "difference_as_percent_of_the_gap": 1.1}, "(0/−1)": {"VASP_eV": 3.29, "dft_eV": 3.37, "difference_as_percent_of_the_gap": 2.2}}, "formation_energy_from_the_elements_in_mid_gap": {"VASP_eV": 5.15, "dft_eV": 5.02, "difference_as_percent": -2.5}, "search_by_charge": {"+1": "It found no state more than 0.05 eV lower.", "0": "It found no state more than 0.05 eV lower.", "−1": "It found no state more than 0.05 eV lower."}}, "g0w0": {"method": "Our DFT code ran G₀W₀ from r²SCAN, without spin–orbit coupling, on the host's own cell, with a k-mesh of 4×3×3, and on the defect's closed shells, with the supercell's 64 sites and one k-point. A closed shell's quasiparticle gives the level with the atoms held, and our own code corrects that for the cell's size, taking its charge as a point. VASP's energy of the relaxation that follows is added where an electron leaves, and subtracted where one arrives. A level that takes several electrons at once is the mean of its steps. These levels weren't converged in the cell's size or checked against measurements, and a d or f level can depend strongly on the functional from which G₀W₀ starts.", "host's_gap_eV": 4.8, "levels": {"(0/−1)": {"r²SCAN's_level_as_percent_of_HSE06's_gap": 85, "doubt": "Our DFT code warned of this quasiparticle, or it mixes several of r²SCAN's orbitals.", "G₀W₀'s_level_above_its_valence_band_eV": 5.02, "as_percent_of_its_gap": 105, "steps": [{"from_charge": -1, "to_charge": 0, "G₀W₀'s_level_with_the_atoms_held_eV": 4.15, "r²SCAN's_relaxation_energy_eV": 0.87}]}}}}, "HSE06": {"method": {"name": "HSE06 supercell at one k-point, with the atoms relaxed from where r²SCAN left them after a search in PBEsol, and corrected for its size, with r²SCAN's changes of energy in a larger supercell of 160 atoms", "program": "Our DFT code, after the semilocal runs in VASP 6.6.1, with our own scripts for the search, the relaxations and the size correction", "known_error": "As it's run here, against 45 measured levels of 3d metals on a site (19 in Si or Ge), this method was 0.18 eV off on average, or 16% of the gap (101% at worst), where guessing mid-gap is 24% off. Any that it didn't find in the gap (7) count as at its edge. That missed our pass mark, since it often mistook the change from one guest to another. As it's run here, 30 levels of 3d metals were 0.18 eV from measured ones on average, or 21% of their mean depth. Any that it didn't find in the gap (5) count as at its edge. The tests of the method as it's run here weren't blind: the calculation, and our rules for which values count, were refined after results on those cases had been seen, though nothing was fitted to them."}, "values": {"host_band_gap_eV": 3.87, "stable_charges": [1, 0, -1], "transition_levels": [{"charges": "+1/0", "above_valence_band_eV": 0.68, "below_conduction_band_eV": 3.19}, {"charges": "0/-1", "above_valence_band_eV": 3.46, "below_conduction_band_eV": 0.41}], "capture_of_a_carrier": {"charge_before": 1, "captures": "electron", "zero_phonon_line_eV": 3.19, "relaxation_energy_eV": 0.89, "mean_phonon_energy_meV": 69, "huang_rhys_factor": 12.9, "classical_barrier_to_nonradiative_capture_eV": 1.48, "emission_peak_if_radiative_eV": 2.3, "emission_width_at_300_K_eV": 0.63}}}, "DD-RSH-CAM": {"method": {"name": "DD-RSH-CAM supercell at one k-point, with the atoms relaxed from where r²SCAN left them after a search in PBEsol, and corrected for its size, with r²SCAN's changes of energy in a larger supercell of 160 atoms", "program": "Our DFT code, after the semilocal runs in VASP 6.6.1, with our own scripts for the search, the relaxations and the size correction", "known_error": "As it's run here, against 42 measured levels of 3d metals on a site (19 in Si or Ge), this method was 0.23 eV off on average, or 19% of the gap (89% at worst), where guessing mid-gap is 24% off. Any that it didn't find in the gap (7) count as at its edge. That missed our pass mark, since it often mistook the change from one guest to another. It gave no value for 3 more. As it's run here, 27 levels of 3d metals were 0.44 eV from measured ones on average, or 51% of their mean depth. We count that as a miss. Any that it didn't find in the gap (7) count as at its edge. It gave no value for 3 more, which may be the harder ones. The tests of the method as it's run here weren't blind: the calculation, and our rules for which values count, were refined after results on those cases had been seen, though nothing was fitted to them."}, "values": {"host_band_gap_eV": 5.73, "stable_charges": [3, 1, 0], "further_charges_may_be_stable": true, "transition_levels": [{"charges": "+3/+1", "above_valence_band_eV": 1.07, "below_conduction_band_eV": 4.67}, {"charges": "+1/0", "above_valence_band_eV": 1.35, "below_conduction_band_eV": 4.38}], "capture_of_a_carrier": {"charge_before": 1, "captures": "electron", "zero_phonon_line_eV": 4.38, "relaxation_energy_eV": 1.16, "mean_phonon_energy_meV": 76, "huang_rhys_factor": 15.4, "classical_barrier_to_nonradiative_capture_eV": 2.22, "emission_peak_if_radiative_eV": 3.21, "emission_width_at_300_K_eV": 0.74}}}}, "formation_energy_from_the_elements_in_mid_gap": {"about": "The guest comes from its element at 0 K, and any atom that it replaces returns to its own, so no compound limits their chemical potentials. The Fermi level is in the middle of HSE06's gap, and each method has its own lowest charge there. The elements have r²SCAN's structures and magnetic orders in each method, but for weak moments and moves worth under 0.05 eV, and any change that r²SCAN found in a larger supercell is added in each. Unless it's noted otherwise, the r²SCAN and rev-vdW-DF2 values are VASP's, shifted by our DFT code's difference from it on single points in r²SCAN. The HSE06 value comes from the same code and supercells as its levels, with no dispersion forces. The rev-vdW-DF2 value comes from single points in VASP on r²SCAN's structures and spins, at each charge within 0.5 eV of the lowest in r²SCAN. HSE06's and rev-vdW-DF2's formation energies haven't been checked against measurements.", "r²SCAN": {"program": "VASP, shifted towards our DFT code", "charge": 0, "energy_eV": 5.02}, "HSE06": {"program": "our DFT code", "charge": 0, "energy_eV": 4.62, "by_charge_with_fermi_level_at_valence_band_top_eV": {"+1": 3.94, "0": 4.62, "−1": 8.07}}, "rev-vdW-DF2": {"program": "VASP, shifted towards our DFT code", "charge": 0, "energy_eV": 5.15}, "agreement": {"on_the_sign": "they agree", "spread_eV": 0.53, "spread_as_percent_of_the_mean_size": 11}}, "explaining_quantities": {"about": "These are for the first supercell, and the charges that came out stable, except those whose energy is only an estimate. Each functional relaxes from the last one's structure, and stops once it's predicted to gain under 8 meV more (16 in r²SCAN, after its first step), so distances may be a few hundredths of an Å off its own minimum, or still the last one's. One k-point can split bonds that should be equal, by as much as 6% for a soft centre in a narrow gap, and so a splitting of that size doesn't show a real distortion. A guest's move off its site may be false too. Orbitals are Kohn–Sham ones at the supercell's one k-point, which misses the band edges, and count from that functional's own valence-band top with no correction for the cell's charge, so they aren't transition levels. The nearest atoms needn't all be bonded.", "host_band_edges_on_r²SCAN's_structure_with_the_mean_potentials_aligned": {"r²SCAN": {"valence_band_top_eV": 0.0, "conduction_band_bottom_eV": 2.66}, "HSE06": {"valence_band_top_eV": -0.92, "conduction_band_bottom_eV": 2.95}}, "host_static_permittivity_in_r²SCAN_principal_values": [6.5, 6.9, 7.7], "r²SCAN": {"moments_and_shares": "within VASP's atomic spheres", "nearest_atoms_of_the_replaced_atom_Å": {"O": [1.96, 1.96, 1.97, 1.97]}, "by_charge": {"+1": {"nearest_atoms_Å": {"O": [1.91, 1.92, 1.92, 1.92]}, "guest_off_its_site_Å": 0.07, "largest_move_of_a_host_atom_Å": 0.09, "the_cell's_moment_μB": 2, "moment_on_the_guest_μB": 0.89, "highest_filled_orbital": {"eV": -0.02, "percent_on_the_guest": 23}, "lowest_empty_orbital": {"eV": 0.48, "percent_on_the_guest": 50}}, "0": {"nearest_atoms_Å": {"O": [1.91, 1.98, 2.01, 2.02]}, "guest_off_its_site_Å": 0.05, "largest_move_of_a_host_atom_Å": 0.05, "the_cell's_moment_μB": 1, "moment_on_the_guest_μB": 0.69, "highest_filled_orbital": {"eV": 0.82, "percent_on_the_guest": 63}, "lowest_empty_orbital": {"eV": 1.5, "percent_on_the_guest": 74}}, "-1": {"nearest_atoms_Å": {"O": [1.98, 2.1, 2.12, 2.19]}, "guest_off_its_site_Å": 0.19, "largest_move_of_a_host_atom_Å": 0.2, "the_cell's_moment_μB": 0, "highest_filled_orbital": {"eV": 2.62, "percent_on_the_guest": 88}, "lowest_empty_orbital": {"eV": 3.58, "percent_on_the_guest": 6}}}}, "HSE06": {"moments_and_shares": "Hirshfeld's and Voronoi's, in our DFT code", "nearest_atoms_of_the_replaced_atom_Å": {"O": [1.96, 1.96, 1.97, 1.98]}, "by_charge": {"+1": {"nearest_atoms_Å": {"O": [1.88, 1.89, 1.89, 1.89]}, "guest_off_its_site_Å": 0.08, "largest_move_of_a_host_atom_Å": 0.13, "the_cell's_moment_μB": 2, "moment_on_the_guest_μB": 1.05, "highest_filled_orbital": {"eV": -0.08, "percent_on_the_guest": 2}, "lowest_empty_orbital": {"eV": 1.8, "percent_on_the_guest": 50}}, "0": {"nearest_atoms_Å": {"O": [1.89, 1.98, 2.01, 2.01]}, "guest_off_its_site_Å": 0.05, "largest_move_of_a_host_atom_Å": 0.04, "the_cell's_moment_μB": 1, "moment_on_the_guest_μB": 0.81, "highest_filled_orbital": {"eV": 0.3, "percent_on_the_guest": 29}, "lowest_empty_orbital": {"eV": 3.71, "percent_on_the_guest": 77}}, "-1": {"nearest_atoms_Å": {"O": [2.0, 2.12, 2.13, 2.2]}, "guest_off_its_site_Å": 0.15, "largest_move_of_a_host_atom_Å": 0.18, "the_cell's_moment_μB": 0, "highest_filled_orbital": {"eV": 2.5, "percent_on_the_guest": 80}, "lowest_empty_orbital": {"eV": 4.8, "percent_on_the_guest": 2}}}}, "DD-RSH-CAM": {"moments_and_shares": "Hirshfeld's and Voronoi's, in our DFT code", "nearest_atoms_of_the_replaced_atom_Å": {"O": [1.96, 1.96, 1.96, 1.97]}, "by_charge": {"+3": {"nearest_atoms_Å": {"O": [1.99, 2.65]}, "guest_off_its_site_Å": 0.8, "largest_move_of_a_host_atom_Å": 1.97, "the_cell's_moment_μB": 2, "moment_on_the_guest_μB": 0.89, "highest_filled_orbital": {"eV": -0.18, "percent_on_the_guest": 0}, "lowest_empty_orbital": {"eV": 4.66, "percent_on_the_guest": 1}}, "+1": {"nearest_atoms_Å": {"O": [1.85, 1.85, 1.85, 1.9]}, "guest_off_its_site_Å": 0.03, "largest_move_of_a_host_atom_Å": 0.14, "the_cell's_moment_μB": 2, "moment_on_the_guest_μB": 1.41, "highest_filled_orbital": {"eV": -0.14, "percent_on_the_guest": 0}, "lowest_empty_orbital": {"eV": 4.67, "percent_on_the_guest": 65}}, "0": {"nearest_atoms_Å": {"O": [1.9, 1.98, 2.01, 2.02]}, "guest_off_its_site_Å": 0.05, "largest_move_of_a_host_atom_Å": 0.03, "the_cell's_moment_μB": 1, "moment_on_the_guest_μB": 0.92, "highest_filled_orbital": {"eV": 0.06, "percent_on_the_guest": 6}, "lowest_empty_orbital": {"eV": 6.6, "percent_on_the_guest": 2}}}}}, "structure": {"host": {"relaxed_in": "r²SCAN", "relaxed_by": "our DFT code", "cell": {"a": 3.265, "b": 5.614, "c": 5.153}, "sites": [["Mg", "2a", 0, 0.1706, 0], ["Zn", "2b", 0.5, 0.333, 0.5002], ["O", "2a", 0, 0.1638, 0.6163], ["O", "2b", 0.5, 0.3324, 0.1146]], "starting_structure": "an ordered model of a disordered alloy, made by putting other elements into a structure from the Materials Project or the Crystallography Open Database and relaxing it with the learned potential PET-OMat"}, "defect_in_r²SCAN": {"supercell_vectors_Å": [[-6.529, 5.614, 5.153], [-6.529, 5.614, -5.153], [-6.529, -5.614, 5.153]], "the_16_nearest_atoms_from_the_guest_by_charge_Å": {"+1": [["O", -1.55, 0.98, 0.54], ["O", 0.03, 0.02, -1.92], ["O", 1.6, 0.91, 0.54], ["O", 0.08, -1.84, 0.55], ["O", 0.03, 0.0, 3.15], ["Zn", -1.59, 0.96, 2.57], ["Mg", 0.05, -1.88, 2.56], ["Mg", 0.05, -1.89, -2.57], ["Zn", 1.66, 0.95, 2.57], ["Zn", -1.62, 0.98, -2.59], ["Zn", -1.61, -2.79, -0.03], ["Mg", -3.23, 0.04, -0.03], ["Zn", 1.69, 0.96, -2.6], ["Zn", -1.58, 2.88, -0.03], ["Zn", 1.66, 2.84, -0.03], ["Mg", 3.3, 0.02, -0.03]], "0": [["O", 0.0, -0.03, -1.91], ["O", -1.64, 0.93, 0.61], ["O", 0.02, -1.91, 0.63], ["O", 1.68, 0.93, 0.63], ["Zn", -1.64, 0.93, -2.52], ["Zn", 1.66, 0.92, -2.52], ["Mg", 0.01, -1.92, -2.5], ["Zn", -1.61, 0.91, 2.61], ["Zn", 1.65, 0.91, 2.61], ["O", 0.02, -0.04, 3.22], ["Mg", 0.02, -1.91, 2.61], ["Zn", -1.61, 2.81, 0.04], ["Zn", 1.65, 2.8, 0.05], ["Mg", -3.25, -0.01, 0.04], ["Zn", -1.63, -2.83, 0.05], ["Mg", 3.28, 0.0, 0.04]], "-1": [["O", 0.02, -1.89, 0.6], ["O", -1.67, 1.14, 0.56], ["O", 1.69, 1.14, 0.56], ["O", 0.02, 0.14, -2.19], ["Mg", 0.02, -1.72, 2.54], ["Zn", -1.64, -2.66, -0.06], ["Mg", 0.02, -1.74, -2.59], ["Zn", 1.67, -2.66, -0.06], ["Zn", -1.57, 1.08, 2.51], ["Zn", 1.6, 1.08, 2.51], ["O", 0.02, 0.13, 3.22], ["Mg", -3.22, 0.17, -0.06], ["Zn", -1.61, 1.09, -2.6], ["Mg", 3.25, 0.17, -0.06], ["Zn", 1.65, 1.09, -2.6], ["Zn", -1.61, 2.97, -0.06]]}}}, "notes": {"on all the methods": ["Charges from +3 to −3 were calculated, in a supercell of 64 atoms whose images lie 10.0 Å apart. There, at one mean-value k-point, away from Γ, VASP relaxed 53 defect structures with PBEsol, and then, with r²SCAN, the best at each charge that the defect held. A relaxation stops, often at its first step in the second functional, once it is predicted to gain under 4 meV more in the first or 8 meV in the second (16 after its first step), and that gain is counted. One that runs out of steps may have up to 50 meV left. The size correction (after Kumagai and Oba) uses a static permittivity of 6.5 to 7.7 by axis. Of the structures in PBEsol, 12 began from random distortions, at charges of +1, 0 and −1. Where PBEsol left other forms near the best there, the lowest few were relaxed in r²SCAN too. Last, two in PBEsol began from the best structure of a nearby charge. That stage found no clearly lower state that is counted. Since the first supercell's size can decide between close structures, two more of them, at a charge of −1, were relaxed in r²SCAN in a larger one too. No clearly lower state came of that. Afterwards the best structure was relaxed again in r²SCAN with another net moment: 2 μB at +3. Such starting structures were picked by the spins that a hybrid or a second code had found in a first pass, by close d orbitals, or by the next charge's new spin. That gave a lower state, in the first supercell by 0.06 eV at +3 (from 0 to 2 μB).", "Only the nearest neighbours are listed, so longer bonds may be left out.", "Every value leaves out spin–orbit coupling, which in r²SCAN hardly changes the host's gap.", "The host was relaxed with its symmetry kept. On a coarser k-mesh that both codes took, VASP's gap with the supercell's PAW files differs from our DFT code's in HSE06 by −0.040 eV (−1.0%), and in DD-RSH-CAM by −0.059 eV (−1.0%). The conduction-band bottom is set by our DFT code's gap, so depths below it from VASP's cells would change by as much against VASP's own.", "DD-RSH-CAM's share of exact exchange comes from the electronic permittivity in r²SCAN, and wasn't made self-consistent. Fitted to the screening in the random-phase approximation on r²SCAN's bands, its inverse range is 1.39 Å⁻¹.", "The search can still miss a lower structure. In 91 settled defects of a random sample, twelve further random starting structures at each charge that they held lowered the least energy at some Fermi level by over 0.1 eV in 11, in r²SCAN's first supercell. The median of those falls was 0.4 eV (17% of the gap), and the largest 1.9 eV. Counting unstable charges too, 27 of 424 states fell by over 0.1 eV. This record's values include no such further random structures.", "To scale any error here, 0.1 eV is 2.6% of this crystal's gap in HSE06. The tests and other runs of ours that the methods' notes cite mostly used earlier builds of the programs."], "on r²SCAN": ["Aligned by the mean electrostatic potential, HSE06's valence-band top lies 0.92 eV below r²SCAN's, and its conduction-band bottom 0.29 eV above r²SCAN's, whose gap is 2.66 eV with the supercell's settings. Unless it is said below, a deep level stays put while those edges move, so its depth changes by that edge's shift.", "With r²SCAN, VASP also relaxed the states that are stable or nearly so in a larger supercell, of 160 atoms whose images lie 13.1 Å apart, and corrected them likewise. That changed their energies by −0.02 eV at +1, 0.00 eV at 0 and 0.00 eV at −1. The results include those changes, while the structures and the relaxation that follows a capture are the first cell's. Any other charge takes the change of the nearest one that was repeated. Counting from the valence-band top, the first cell alone gave (+1/0) at 1.27 eV; (0/−1) at 3.29 eV.", "At a charge of −1, it has 4 O at 1.98 to 2.19 Å, where Mg had 4 O at 1.97 Å. At a charge of 0, with one unpaired electron and 72% of the atoms' spin on one Cu, it has 4 O at 1.91 to 2.02 Å, where Mg had 4 O at 1.97 Å. At a charge of +1, with two unpaired electrons and 47% of the atoms' spin on one Cu, it has 4 O at 1.92 Å, where Mg had 4 O at 1.97 Å.", "These energies put the crystal 51 meV per atom above its competing phases of other formulas, so it is taken as level with them, which narrows the chemical potentials' range or fixes them.", "At a charge of +1 the defect can capture an electron from the conduction-band bottom, which frees 2.57 eV. The atoms then move, by 1.2 amu^½ Å in mass-weighted distance, and give 0.68 eV to phonons, so the emission peaks at 1.89 eV. Of that relaxation, 0.30 eV is the correction for the cell's size, mostly for the ions' polarisation beyond it. The motion and its forces are only those within the cell. By the forces that set off that motion, the phonons' mean energy is 62 meV, and so the Huang–Rhys factor is 11. That makes the band 0.48 eV wide at half its height in the cold, and 0.53 eV at 300 K. The two states' parabolas cross 1.3 eV up, which is the classical barrier to capture without light. Any error in HSE06's gap passes into these energies. Stiff modes rule the phonons' mean energy, so the Huang–Rhys factor is a lower bound. This isn't the light of a transition within Cu's own d or f shells, which wasn't calculated. In our tests of an earlier version of this method in GaN, emission peaks were 0.15 to 0.9 eV too low, or 4 to 26% of its gap.", "Where Cu has a partly filled d or f shell, its levels are less sure, since r²SCAN misplaces such a shell.", "With the Fermi level at the valence-band top, the formation energy is 0.93 eV at a charge of +3. By these runs that charge is never stable, and in a larger cell the defect may not keep it.", "O₂ is taken as no richer than at 1000 K and 1 bar, and all else is at 0 K. With the Fermi level less than 0.65 eV above the valence-band top its energy is below zero, so it would form until it had pushed the Fermi level back. No growth is in equilibrium with so unstable a crystal. ", "At a charge of +2, where it isn't stable, the last carriers may be the band's own, which only so small a cell holds near the defect. HSE06 often makes so wide a gap too narrow, by a few tenths of an eV or, in the widest, by over 2 eV, so levels may lie further from one edge or both than is given, and one just inside the true gap may be missed. The edges' error also passes into the formation energies of charged states, and of those with a shallow or localised carrier.", "The chemical potentials rest on energies at 0 K in r²SCAN, by our DFT code, of the elements, the host and any competing phases, each relaxed within its symmetry and searched for lower magnetic states in small cells. Those phases were picked from lists of known and predicted crystals by earlier calculations and learned potentials' estimates, so one may have been missed. Unmeasured cells that seem to be only the host with a little of the guest weren't counted.", "The formation energy depends only on the difference between the two chemical potentials, and other pairs may give the same."], "on HSE06": ["Our DFT code then relaxed the perfect cell and six of the defect's structures in HSE06, on the same lattice. The perfect cell's atoms moved by up to 0.01 Å, which gained 0.01 eV, and the defect's structures were given the same moves beforehand. The valence-band top and the gap of 3.87 eV are HSE06's by our DFT code for the crystal's own cell, whose atoms were relaxed likewise, but on a k-mesh and with its symmetry kept. That hardly changed the gap.", "At each structure's end our DFT code searched for a lower electronic state, with the net spin free. The atoms were held in that search, so it can miss a state that is lower only once they have moved. For the states that count it found none more than 0.03 eV lower.", "With r²SCAN, VASP also relaxed the states that are stable or nearly so in a larger supercell, of 160 atoms whose images lie 13.1 Å apart, and corrected them likewise. That changed their energies by −0.02 eV at +1, 0.00 eV at 0 and 0.00 eV at −1. HSE06 wasn't run in that cell, and its energies at those charges are given the same changes. Any other charge takes the change of the nearest one that was repeated.", "As the Fermi level rises through the gap, the defect's charge goes from +1 to 0, then −1. (+1/0) lies 0.68 eV above the valence-band top and 3.19 eV below the conduction-band bottom. (0/−1) lies 3.46 eV above the valence-band top and 0.41 eV below the conduction-band bottom.", "Counting from the valence-band top, the study from r²SCAN's energies, in the same gap, has (+1/0) at 1.29 eV; (0/−1) at 3.29 eV.", "At a charge of −1, it has 4 O at 2.00 to 2.20 Å, where Mg had 4 O at 1.97 Å. At a charge of 0, with one unpaired electron and 80% of the atoms' spin on one Cu, it has 4 O at 1.89 to 2.01 Å, where Mg had 4 O at 1.97 Å. At a charge of +1, with two unpaired electrons and 52% of the atoms' spin on one Cu, it has 4 O at 1.89 Å, where Mg had 4 O at 1.97 Å.", "In HSE06 some of the charge is in a band at a charge of +2, so that state is left out.", "The defect's own relaxation in HSE06 gained 0.37 eV at +3, 0.06 eV at +1, 0.01 eV at 0 and 0.02 eV at −1.", "At a charge of +1 the defect can capture an electron from the conduction-band bottom, which frees 3.19 eV. The atoms then move, by 1.6 amu^½ Å in mass-weighted distance, and give 0.89 eV to phonons, so the emission peaks at 2.30 eV. Of that relaxation, 0.33 eV is the correction for the cell's size, mostly for the ions' polarisation beyond it. The motion and its forces are only those within the cell. By the forces that set off that motion, the phonons' mean energy is 69 meV, and so the Huang–Rhys factor is 13. That makes the band 0.58 eV wide at half its height in the cold, and 0.63 eV at 300 K. The two states' parabolas cross 1.5 eV up, which is the classical barrier to capture without light. Any error in HSE06's gap passes into these energies. Stiff modes rule the phonons' mean energy, so the Huang–Rhys factor is a lower bound. This isn't the light of a transition within Cu's own d or f shells, which wasn't calculated. This hybrid's light, as it's calculated here, wasn't checked against measurement.", "Where Cu has a partly filled d or f shell, its levels are less sure, since its starting structures and spins come from semilocal functionals, and a hybrid too can misplace such a shell.", "HSE06 often makes so wide a gap too narrow, by a few tenths of an eV or, in the widest, by over 2 eV, so levels may lie further from one edge or both than is given, and one just inside the true gap may be missed."], "on DD-RSH-CAM": ["Our DFT code then relaxed the perfect cell and six of the defect's structures in DD-RSH-CAM, on the same lattice. The perfect cell's atoms moved by up to 0.01 Å, which gained 0.01 eV, and the defect's structures were given the same moves beforehand. The valence-band top and the gap of 5.73 eV are DD-RSH-CAM's by our DFT code for the crystal's own cell, whose atoms were relaxed likewise, but on a k-mesh and with its symmetry kept. That widened the gap by 0.01 eV. DD-RSH-CAM's share of exact exchange falls from 100% at short range to 30% at long range, which is the inverse of the crystal's electronic permittivity, and is half way between at 0.3 Å.", "At each structure's end our DFT code searched for a lower electronic state, with the net spin free. The atoms were held in that search, so it can miss a state that is lower only once they have moved. For the states that count it found none more than 0.03 eV lower.", "With r²SCAN, VASP also relaxed the states that are stable or nearly so in a larger supercell, of 160 atoms whose images lie 13.1 Å apart, and corrected them likewise. That changed their energies by −0.02 eV at +1, 0.00 eV at 0 and 0.00 eV at −1. DD-RSH-CAM wasn't run in that cell, and its energies at those charges are given the same changes. Any other charge takes the change of the nearest one that was repeated.", "As the Fermi level rises through the gap, the defect's charge goes from +3 to +1, then 0. (+3/+1) lies 1.07 eV above the valence-band top and 4.67 eV below the conduction-band bottom. It takes more than one electron at once (negative U), and there the charge +2 lies 0.55 eV higher. (+1/0) lies 1.35 eV above the valence-band top and 4.38 eV below the conduction-band bottom. No negative state was found to be stable in the gap (though the crossing (0/−1) lies only 0.15 eV inside the conduction band).", "Counting from the valence-band top, the study from r²SCAN's energies, in HSE06's gap of 3.9 eV, has (+1/0) at 1.29 eV; (0/−1) at 3.29 eV. That puts (+1/0) 2.57 eV and (0/−1) 0.58 eV below HSE06's conduction-band bottom.", "At a charge of 0, with one unpaired electron and 92% of the atoms' spin on one Cu, it has 4 O at 1.90 to 2.02 Å, where Mg had 4 O at 1.97 Å. At a charge of +1, with two unpaired electrons and 69% of the atoms' spin on one Cu, it has 4 O at 1.85 to 1.90 Å, where Mg had 4 O at 1.97 Å.", "The defect's own relaxation in DD-RSH-CAM gained 0.71 eV at +3, 0.76 eV at +2, 0.19 eV at +1, 0.01 eV at 0 and 0.09 eV at −1.", "At a charge of +1 the defect can capture an electron from the conduction-band bottom, which frees 4.38 eV. The atoms then move, by 1.5 amu^½ Å in mass-weighted distance, and give 1.16 eV to phonons, so the emission peaks at 3.21 eV. Of that relaxation, 0.35 eV is the correction for the cell's size, mostly for the ions' polarisation beyond it. The motion and its forces are only those within the cell. By the forces that set off that motion, the phonons' mean energy is 76 meV, and so the Huang–Rhys factor is 15. That makes the band 0.70 eV wide at half its height in the cold, and 0.74 eV at 300 K. The two states' parabolas cross 2.2 eV up, which is the classical barrier to capture without light. Any error in DD-RSH-CAM's gap passes into these energies. Stiff modes rule the phonons' mean energy, so the Huang–Rhys factor is a lower bound. This isn't the light of a transition within Cu's own d or f shells, which wasn't calculated. This hybrid's light, as it's calculated here, wasn't checked against measurement.", "Where Cu has a partly filled d or f shell, its levels are less sure, since its starting structures and spins come from semilocal functionals, and a hybrid too can misplace such a shell.", "In our tests on oxides of Zn, Cd or main-group metals, DD-RSH-CAM's gap was usually wider than the measured one, in nine of them by 0.7 eV on average. So this gap may be too wide, and levels may lie nearer one edge or both than is given.", "The search can miss holes that are trapped on separate anions, and the hybrid was given a further start for them only where its notes say so, on one choice of atoms. So a state with several holes may lie lower than any here, by some tenths of an eV or more, which would move or add levels on the valence band's side.", "At a charge of +3, some of the holes are in a bond between the host's own O atoms. In DD-RSH-CAM the lowest such bond that we found in the perfect crystal, calculated likewise, has its own level (+2/0) 0.93 eV above the valence-band top. To move two of the defect's holes into one far away would cost 0.39 eV at +3 (by that bond's energy in the first supercell).", "No charge more positive than +3 was calculated, though it may reach one, so a level may be missing, and the formation energy too high."]}, "run_times": ["HSE06 single point, with a search for lower states, in our DFT code, 2 runs (64 atoms): 159 to 2,431 s each on 8 vCPUs (AMD EPYC, Intel Xeon).", "HSE06 relaxation, with a search for lower states, in our DFT code, 7 runs (64 atoms): 133 to 2,020 s each on 8 vCPUs (AMD EPYC, Intel Xeon).", "HSE06 band edges of the host in our DFT code (8 atoms): 12 s on 16 vCPUs (AMD EPYC).", "HSE06 relaxation of the host's own cell in our DFT code (8 atoms): 16 s on 8 vCPUs (AMD EPYC).", "HSE06 band edges of the host in our DFT code (8 atoms): 24 s on 8 vCPUs (AMD EPYC).", "DD-RSH-CAM single point, with a search for lower states, in our DFT code, 2 runs (64 atoms): 240 to 1,461 s each on 8 vCPUs (AMD EPYC).", "DD-RSH-CAM relaxation, with a search for lower states, in our DFT code, 7 runs (64 atoms): 191 to 11,518 s each on 8 vCPUs (AMD EPYC, Intel Xeon).", "DD-RSH-CAM band edges of the host in our DFT code (8 atoms): 14 s on 16 vCPUs (AMD EPYC).", "DD-RSH-CAM relaxation of the host's own cell in our DFT code (8 atoms): 81 s on 8 vCPUs (Intel Xeon).", "DD-RSH-CAM band edges of the host in our DFT code (8 atoms): 54 s on 8 vCPUs (Intel Xeon).", "HSE06 single point of a reference in our DFT code, 2 runs (1 to 2 atoms): 24 to 38 s each on 8 vCPUs (AMD EPYC).", "r²SCAN single point, with a search for lower states, in our DFT code, 4 runs (64 atoms): 29 to 200 s each on 8 vCPUs (AMD EPYC, Intel Xeon).", "r²SCAN single point of a reference in our DFT code, 2 runs (1 to 2 atoms): 4 s each on 8 vCPUs (AMD EPYC).", "G₀W₀ of the host in our DFT code (8 atoms): 10 s on 16 vCPUs (AMD EPYC).", "G₀W₀ of a doped supercell in our DFT code (64 atoms): 108 s on 16 vCPUs (AMD EPYC)."]}